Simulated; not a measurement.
{"material": "amorphous SiO₂ on monolayer WS₂", "family": "amorphous insulators on monolayer channels", "design": {"channel": "WS2", "host": "Si", "guest": "Si", "share": 0.1, "nitrogen": 0}, "what": "one periodic stack of amorphous SiO₂ and monolayer WS₂, with two interfaces", "formula": "W12H8O88S24Si42", "method": "A stack is periodic, with one perfect trigonal prismatic sheet of 12 formula units between the two faces of a film of the insulator. The film was melted and quenched alone by the learned potential PET-MAD, with every mass set to 25 u, and four hydrogens on each face, which extra anions balance (two H₂O in an oxide). Restraints kept it within 21 Å, the anions apart, and each hydrogen on an anion near its face. That potential, with D3's dispersion, laid the sheet on the film and set the stack's height. Then r²SCAN+rVV10 relaxed its atoms for up to about eight steps at Γ, and r²SCAN at one other k-point lined up the sheet and the film's middle by the potentials at their atoms. The insulator's edges are medians over 6 cells of the glass alone, which PET-MAD quenched and r²SCAN relaxed. They are from PBE0 with 1/ε∞ of exact exchange, in one snapshot of PET-MAD's zero-point and 300 K vibrations. The sheet is cut from the 2H crystal, as r²SCAN+rVV10 relaxes that. Its edges are the free sheet's in HSE06, each moved as spin–orbit coupling moves r²SCAN's. The code is our DFT code, but for the crystal, the spin–orbit shifts and the glass's ε∞, which are VASP's. VASP is version 6.6.1, in our patched build r9 for the channel, and its unpatched build for the permittivity. Stacks and cells of the glass are tested by their structures, with limits of our own, and those that fail are left out of the means. A stack fails if its film flew apart in the melt, if its film is polarised, if it holds a molecule of N₂, or if it partly crystallised. A cell of the glass fails for either of the last two reasons, and also counts as partly crystallised if neighbouring cations' bond-order vectors q₆ overlap by over 0.5 on average. One with a bond between two anions is also run in r²SCAN on 2×2×2 k-points, and fails unless it has a gap of at least 0.5 eV there. Any that fail several tests are counted under only one. The method's own check against measurements was made without these tests. A film counts as polarised if its ions' formal charges, such as −2 for O, add up to a dipole of over 15 e Å, or if its potential varies by over 1 eV with depth. That potential is r²SCAN's at the atoms, less the bulk glass's, averaged over each of six layers 3 Å deep, and without the part that the two surfaces share in the median of this design's films. In 1 of the 6 cells of the glass that count, the conduction edge passes over a different number of empty levels in the snapshot than at rest, so its shift with the vibrations is partly a change of level.", "check_against_measurements": {"summary": "This method failed its check, against 20 barriers for holes by photoemission on MoS₂ and WS₂ of one or more layers. A change of insulator was 1.31 eV off (root mean square), where 0.5 was allowed and predicting no change gives 1.28. The values were 1.0 eV off, and the worst, one each of TiO₂ and ZnO, 2.5 eV. Three changes of channel on silica were 0.95 eV off, against 0.57. Six conduction edges by internal photoemission were from 0.4 eV too low to 1.4 eV too high. These figures are from before hydrogen was tethered to the anions in the melt. The channel's gap, which the barrier for electrons subtracts, is unchecked, as are the density, the permittivity and the bonds.", "properties": {}}, "caveats": ["A stack has a gap if r²SCAN gives it over 0.3 eV at its one k-point. The others are averaged in, and the mean is unsound if they are the majority.", "By our own rule, a cell is partly crystallised if its cations' strongest Bragg peak is over half a perfect crystal's. Glassy ones have 0.15 to 0.4 of it, and some lie between.", "The hybrid's gaps of these glasses can miss those of real films by about 2 eV either way. Silica's is 9.9 eV against a measured 8.9 (Afanas'ev and Stesmans, 2000).", "The quick quench leaves defects in some films, such as molecules of water, or silicon with under four anions."], "caution": "Some of these results are doubtful; see the notes after them.", "against_photoemission": "In this design's mean, the barrier for holes is 0.89 eV above one group's measured value. In this design's estimate for four sheets, against channels of more than one layer, the insulator's conduction edge over the channel's valence edge is 0.59 eV above one group's measured value, and the barrier for holes is 0.77 eV above one group's measured value.", "this_stack": {"electron_barrier_ev": 2.145, "hole_barrier_ev": 5.595, "r2scan_gap_at_one_k_point_ev": 2.486}, "mean_of_all_stacks": {"electron_barrier_ev": 2.878, "hole_barrier_ev": 4.862, "percent_with_a_gap": 100.0}, "stacks_in_the_mean": "6 of 16", "partly_crystallised": false, "strongest_bragg_peak_of_the_cations": 0.201, "closest_pair_across_without_hydrogen": {"atoms": "S–O", "angstrom": 3.05}, "hydrogens_on_no_anion": 0, "oxygens_with_two_or_more_hydrogens": 0, "silicons_with_under_four_anions": 1, "quench_ps": 13.8, "structure_from_learned_potential": {"lattice_angstrom": [[10.97, 0.0, 0.0], [-5.485, 9.5, 0.0], [0.0, 0.0, 27.19]], "sites_fractional": [["W", 0.1612, 0.6844, 0.0558], ["S", 0.8286, 0.3514, 0.9988], ["S", 0.8282, 0.3521, 0.1137], ["W", 0.3283, 0.018, 0.0562], ["S", 0.994, 0.6849, 0.9988], ["S", 0.9944, 0.6844, 0.1133], ["W", 0.1619, 0.1847, 0.0566], ["S", 0.8272, 0.8509, 0.9991], ["S", 0.8277, 0.8509, 0.1139], ["W", 0.3278, 0.5181, 0.0568], ["S", 0.9955, 0.1848, 0.9991], ["S", 0.9957, 0.1859, 0.1139], ["W", 0.4948, 0.8524, 0.0563], ["S", 0.1624, 0.5173, 0.9991], ["S", 0.1607, 0.5192, 0.1134], ["W", 0.4945, 0.351, 0.0565], ["S", 0.1612, 0.0182, 0.9989], ["S", 0.1614, 0.0177, 0.1138], ["W", 0.6606, 0.6849, 0.0565], ["S", 0.3279, 0.3518, 0.9992], ["S", 0.3287, 0.3519, 0.1141], ["W", 0.8282, 0.0181, 0.0565], ["S", 0.4938, 0.6851, 0.9993], ["S", 0.494, 0.6861, 0.1134], ["W", 0.6613, 0.1845, 0.0563], ["S", 0.3281, 0.851, 0.9985], ["S", 0.3274, 0.8507, 0.1135], ["W", 0.8275, 0.5176, 0.0561], ["S", 0.4948, 0.1847, 0.9988], ["S", 0.4947, 0.1846, 0.1139], ["W", 0.9944, 0.8516, 0.0562], ["S", 0.6607, 0.5183, 0.999], ["S", 0.6614, 0.5185, 0.1136], ["W", 0.9949, 0.3515, 0.0563], ["S", 0.662, 0.018, 0.9988], ["S", 0.6614, 0.0182, 0.114], ["O", 0.9978, 0.1862, 0.5817], ["Si", 0.2584, 0.2094, 0.8356], ["Si", 0.9682, 0.4722, 0.4448], ["O", 0.6767, 0.22, 0.5611], ["Si", 0.2488, 0.3858, 0.2542], ["Si", 0.2458, 0.6278, 0.568], ["Si", 0.5895, 0.3768, 0.4084], ["Si", 0.5874, 0.877, 0.7809], ["Si", 0.9661, 0.149, 0.3022], ["Si", 0.3939, 0.4988, 0.8643], ["O", 0.8663, 0.5792, 0.6409], ["O", 0.3437, 0.8591, 0.4776], ["O", 0.6618, 0.2915, 0.3861], ["O", 0.4033, 0.0087, 0.3992], ["O", 0.1635, 0.2509, 0.803], ["O", 0.8406, 0.1051, 0.2626], ["O", 0.7669, 0.6424, 0.7177], ["O", 0.4336, 0.1949, 0.6237], ["Si", 0.3428, 0.4737, 0.5058], ["O", 0.3312, 0.2587, 0.7036], ["O", 0.5982, 0.4653, 0.6504], ["O", 0.7342, 0.9446, 0.7489], ["O", 0.3703, 0.2021, 0.799], ["O", 0.8009, 0.4163, 0.2978], ["Si", 0.4172, 0.9641, 0.7311], ["O", 0.4097, 0.667, 0.3796], ["O", 0.0164, 0.8244, 0.6782], ["O", 0.1769, 0.9611, 0.3447], ["O", 0.229, 0.7552, 0.3629], ["O", 0.1675, 0.488, 0.3411], ["O", 0.7007, 0.5218, 0.3749], ["O", 0.6475, 0.6402, 0.3006], ["O", 0.9193, 0.9871, 0.8146], ["O", 0.1663, 0.6798, 0.8156], ["Si", 0.4784, 0.8762, 0.2875], ["Si", 0.4769, 0.9733, 0.4452], ["Si", 0.0178, 0.9251, 0.357], ["O", 0.1696, 0.7133, 0.5489], ["O", 0.6192, 0.8543, 0.8372], ["O", 0.6998, 0.4808, 0.5597], ["O", 0.0554, 0.3913, 0.4314], ["O", 0.2543, 0.8679, 0.7462], ["Si", 0.7341, 0.2151, 0.5055], ["O", 0.3302, 0.3312, 0.8775], ["Si", 0.3016, 0.9253, 0.3529], ["Si", 0.1783, 0.774, 0.4937], ["O", 0.1191, 0.2487, 0.2762], ["O", 0.0555, 0.5597, 0.9007], ["O", 0.1595, 0.0652, 0.6417], ["O", 0.95, 0.2114, 0.7564], ["O", 0.9296, 0.8302, 0.8871], ["O", 0.5381, 0.6157, 0.2128], ["O", 0.3544, 0.7088, 0.2893], ["Si", 0.9134, 0.6643, 0.6935], ["O", 0.3992, 0.9626, 0.304], ["Si", 0.9013, 0.0435, 0.7604], ["O", 0.569, 0.9024, 0.427], ["O", 0.8343, 0.1472, 0.5049], ["Si", 0.4322, 0.2424, 0.744], ["O", 0.2461, 0.4654, 0.2086], ["Si", 0.5653, 0.8064, 0.3817], ["O", 0.8368, 0.3726, 0.4811], ["O", 0.6255, 0.4384, 0.2397], ["O", 0.6185, 0.8817, 0.6236], ["Si", 0.3051, 0.2138, 0.6458], ["O", 0.0034, 0.6345, 0.7348], ["O", 0.0102, 0.0271, 0.7252], ["O", 0.8772, 0.9487, 0.6447], ["Si", 0.1514, 0.3265, 0.5825], ["O", 0.4345, 0.5136, 0.8065], ["O", 0.3471, 0.4387, 0.4485], ["O", 0.5901, 0.1159, 0.4737], ["O", 0.208, 0.3349, 0.5269], ["O", 0.591, 0.8931, 0.3305], ["Si", 0.0123, 0.9239, 0.8391], ["O", 0.4846, 0.4918, 0.5307], ["Si", 0.5653, 0.4045, 0.5229], ["O", 0.282, 0.5546, 0.8713], ["Si", 0.5088, 0.1586, 0.578], ["O", 0.7939, 0.9285, 0.5538], ["Si", 0.4709, 0.8806, 0.6245], ["O", 0.3277, 0.6082, 0.5203], ["Si", 0.0847, 0.3515, 0.3772], ["O", 0.4869, 0.5573, 0.7123], ["O", 0.4597, 0.9927, 0.5871], ["O", 0.1597, 0.0548, 0.8591], ["O", 0.0094, 0.952, 0.4148], ["O", 0.124, 0.8869, 0.4891], ["O", 0.1748, 0.272, 0.3825], ["O", 0.9016, 0.7616, 0.3456], ["O", 0.2671, 0.3233, 0.6189], ["O", 0.7219, 0.7035, 0.605], ["O", 0.9212, 0.494, 0.3903], ["O", 0.0395, 0.8281, 0.8004], ["O", 0.4522, 0.7313, 0.7615], ["O", 0.4676, 0.2364, 0.5341], ["Si", 0.7482, 0.8614, 0.6077], ["O", 0.5787, 0.3903, 0.7452], ["Si", 0.0951, 0.3377, 0.78], ["O", 0.0156, 0.0534, 0.5019], ["Si", 0.2966, 0.2916, 0.4197], ["Si", 0.7888, 0.42, 0.3536], ["Si", 0.116, 0.751, 0.774], ["O", 0.2469, 0.1517, 0.4523], ["O", 0.5502, 0.9269, 0.2346], ["O", 0.3941, 0.4224, 0.2802], ["Si", 0.2852, 0.6518, 0.3434], ["O", 0.9696, 0.0138, 0.3227], ["Si", 0.5559, 0.528, 0.2572], ["O", 0.9474, 0.2392, 0.3464], ["Si", 0.3933, 0.5649, 0.7564], ["Si", 0.1393, 0.5529, 0.8526], ["O", 0.6107, 0.4178, 0.4652], ["Si", 0.7329, 0.676, 0.3509], ["Si", 0.9127, 0.0814, 0.5357], ["O", 0.2222, 0.4678, 0.7483], ["O", 0.5337, 0.587, 0.8975], ["O", 0.4453, 0.9086, 0.6802], ["O", 0.0734, 0.6304, 0.4636], ["Si", 0.6073, 0.5151, 0.7073], ["O", 0.0465, 0.4073, 0.8226], ["Si", 0.0163, 0.9688, 0.6715], ["O", 0.433, 0.3161, 0.3888], ["O", 0.6806, 0.7558, 0.3881], ["O", 0.1445, 0.4707, 0.5907], ["O", 0.524, 0.9808, 0.7751], ["Si", 0.7252, 0.559, 0.6123], ["O", 0.4569, 0.1231, 0.7214], ["O", 0.3535, 0.722, 0.6102], ["Si", 0.0995, 0.0087, 0.4652], ["H", 0.6465, 0.9471, 0.2325], ["H", 0.6942, 0.4269, 0.2611], ["H", 0.8092, 0.173, 0.2599], ["H", 0.4398, 0.5882, 0.2059], ["H", 0.5497, 0.5333, 0.9222], ["H", 0.7176, 0.9012, 0.8459], ["H", 0.83, 0.7654, 0.8844], ["H", 0.0221, 0.6258, 0.9003]]}, "structure_after_r2scan": {"lattice_angstrom": [[10.97, 0.0, 0.0], [-5.485, 9.5, 0.0], [0.0, 0.0, 27.19]], "sites_fractional": [["W", 0.1387, 0.7016, 0.0582], ["S", 0.8059, 0.3686, 0.0005], ["S", 0.8052, 0.3685, 0.1161], ["W", 0.305, 0.0351, 0.058], ["S", 0.9722, 0.7015, 0.0005], ["S", 0.9719, 0.7018, 0.1159], ["W", 0.1386, 0.2016, 0.0582], ["S", 0.8049, 0.8684, 0.0003], ["S", 0.8048, 0.8684, 0.116], ["W", 0.305, 0.5351, 0.0588], ["S", 0.9722, 0.2022, 0.0005], ["S", 0.9721, 0.2017, 0.116], ["W", 0.4717, 0.8692, 0.0581], ["S", 0.1397, 0.5347, 0.0011], ["S", 0.1382, 0.5355, 0.1162], ["W", 0.4717, 0.3678, 0.0581], ["S", 0.1382, 0.035, 0.0003], ["S", 0.1383, 0.0348, 0.1158], ["W", 0.6382, 0.7023, 0.0582], ["S", 0.305, 0.3691, 0.0007], ["S", 0.3059, 0.3675, 0.1159], ["W", 0.8054, 0.0352, 0.0581], ["S", 0.4708, 0.702, 0.0007], ["S", 0.4717, 0.7032, 0.1156], ["W", 0.6388, 0.2022, 0.0581], ["S", 0.3049, 0.8684, 0.0003], ["S", 0.3052, 0.8688, 0.1159], ["W", 0.8058, 0.5349, 0.0582], ["S", 0.4719, 0.2016, 0.0003], ["S", 0.4718, 0.2016, 0.1159], ["W", 0.9716, 0.8683, 0.0581], ["S", 0.6388, 0.5351, 0.0009], ["S", 0.6386, 0.5353, 0.1156], ["W", 0.9722, 0.3687, 0.0584], ["S", 0.6388, 0.0356, 0.0004], ["S", 0.639, 0.0357, 0.1157], ["O", 0.0037, 0.1815, 0.5808], ["Si", 0.2655, 0.2057, 0.837], ["Si", 0.9728, 0.4658, 0.4442], ["O", 0.6808, 0.2158, 0.5611], ["Si", 0.256, 0.3892, 0.2527], ["Si", 0.2499, 0.6235, 0.568], ["Si", 0.5956, 0.3745, 0.4078], ["Si", 0.5928, 0.8702, 0.7811], ["Si", 0.9757, 0.1452, 0.2994], ["Si", 0.3976, 0.4951, 0.8655], ["O", 0.8703, 0.5683, 0.6409], ["O", 0.3493, 0.8548, 0.4774], ["O", 0.6682, 0.2908, 0.3846], ["O", 0.4106, 0.006, 0.3989], ["O", 0.1681, 0.2458, 0.805], ["O", 0.8516, 0.0857, 0.2598], ["O", 0.7726, 0.6359, 0.717], ["O", 0.4365, 0.1886, 0.6232], ["Si", 0.3492, 0.4702, 0.5057], ["O", 0.3355, 0.2528, 0.7036], ["O", 0.6022, 0.4591, 0.6501], ["O", 0.7405, 0.9352, 0.7497], ["O", 0.3752, 0.1982, 0.799], ["O", 0.8069, 0.428, 0.297], ["Si", 0.4276, 0.9596, 0.7296], ["O", 0.4186, 0.6622, 0.3811], ["O", 0.0184, 0.8163, 0.6754], ["O", 0.1856, 0.9553, 0.3439], ["O", 0.2389, 0.7516, 0.3641], ["O", 0.174, 0.4839, 0.3427], ["O", 0.7086, 0.5228, 0.3766], ["O", 0.6488, 0.6392, 0.3033], ["O", 0.9275, 0.9783, 0.8149], ["O", 0.1775, 0.6751, 0.8131], ["Si", 0.4852, 0.8684, 0.2874], ["Si", 0.4825, 0.9695, 0.4449], ["Si", 0.0274, 0.9222, 0.3557], ["O", 0.1733, 0.7083, 0.5483], ["O", 0.6184, 0.847, 0.8378], ["O", 0.7047, 0.4739, 0.5596], ["O", 0.055, 0.3801, 0.4307], ["O", 0.2637, 0.856, 0.7414], ["Si", 0.7386, 0.2097, 0.5055], ["O", 0.3384, 0.328, 0.8783], ["Si", 0.3105, 0.9206, 0.3523], ["Si", 0.1835, 0.7689, 0.4929], ["O", 0.1293, 0.2493, 0.2748], ["O", 0.0494, 0.5543, 0.8964], ["O", 0.1623, 0.0601, 0.6413], ["O", 0.9562, 0.2023, 0.7566], ["O", 0.9442, 0.8171, 0.8853], ["O", 0.5442, 0.6397, 0.2175], ["O", 0.3625, 0.7015, 0.2909], ["Si", 0.9189, 0.6574, 0.6928], ["O", 0.4081, 0.957, 0.3037], ["Si", 0.9076, 0.0346, 0.7613], ["O", 0.5758, 0.8996, 0.4277], ["O", 0.8355, 0.1381, 0.5055], ["Si", 0.4366, 0.2363, 0.7441], ["O", 0.2499, 0.4788, 0.2111], ["Si", 0.5734, 0.8035, 0.3825], ["O", 0.8425, 0.367, 0.4813], ["O", 0.6424, 0.4618, 0.2355], ["O", 0.6228, 0.8732, 0.6174], ["Si", 0.3085, 0.208, 0.646], ["O", 0.0103, 0.6297, 0.7338], ["O", 0.0151, 0.0179, 0.7252], ["O", 0.8794, 0.9436, 0.6449], ["Si", 0.1569, 0.3224, 0.5825], ["O", 0.4402, 0.5096, 0.8075], ["O", 0.3518, 0.4345, 0.4485], ["O", 0.5944, 0.1125, 0.4737], ["O", 0.2154, 0.3315, 0.5272], ["O", 0.5977, 0.8885, 0.3311], ["Si", 0.0239, 0.9178, 0.8387], ["O", 0.4915, 0.4888, 0.5304], ["Si", 0.5704, 0.3998, 0.5227], ["O", 0.2808, 0.5451, 0.8706], ["Si", 0.5125, 0.1536, 0.5776], ["O", 0.8099, 0.9205, 0.5524], ["Si", 0.4783, 0.8767, 0.6227], ["O", 0.3334, 0.6044, 0.5207], ["Si", 0.0878, 0.3433, 0.3763], ["O", 0.4922, 0.5502, 0.713], ["O", 0.4638, 0.9876, 0.5856], ["O", 0.1687, 0.0498, 0.8596], ["O", 0.0189, 0.9487, 0.4137], ["O", 0.1291, 0.8821, 0.4883], ["O", 0.1791, 0.2654, 0.3826], ["O", 0.9084, 0.7592, 0.3449], ["O", 0.2715, 0.3188, 0.6192], ["O", 0.7302, 0.697, 0.6049], ["O", 0.9266, 0.4902, 0.3901], ["O", 0.0575, 0.831, 0.7977], ["O", 0.4577, 0.7256, 0.7608], ["O", 0.4712, 0.2317, 0.5338], ["Si", 0.7561, 0.8547, 0.606], ["O", 0.5844, 0.3831, 0.7445], ["Si", 0.0997, 0.3306, 0.7807], ["O", 0.0264, 0.056, 0.4996], ["Si", 0.3031, 0.2882, 0.4192], ["Si", 0.795, 0.4222, 0.3529], ["Si", 0.127, 0.7466, 0.7721], ["O", 0.2574, 0.1481, 0.4515], ["O", 0.5535, 0.9181, 0.2342], ["O", 0.4029, 0.4223, 0.2768], ["Si", 0.2936, 0.6466, 0.3448], ["O", 0.9843, 0.0142, 0.3219], ["Si", 0.5636, 0.5391, 0.2564], ["O", 0.9533, 0.2338, 0.3439], ["Si", 0.3983, 0.5585, 0.7571], ["Si", 0.1408, 0.5473, 0.8514], ["O", 0.6158, 0.4119, 0.4651], ["Si", 0.7404, 0.676, 0.3519], ["Si", 0.9209, 0.0767, 0.5346], ["O", 0.2276, 0.4594, 0.7483], ["O", 0.5363, 0.59, 0.8978], ["O", 0.4673, 0.913, 0.6787], ["O", 0.0803, 0.624, 0.463], ["Si", 0.6124, 0.5086, 0.7072], ["O", 0.0476, 0.4017, 0.8212], ["Si", 0.0191, 0.9618, 0.671], ["O", 0.44, 0.316, 0.3879], ["O", 0.6912, 0.7566, 0.3899], ["O", 0.1486, 0.466, 0.5904], ["O", 0.5323, 0.9763, 0.7741], ["Si", 0.7305, 0.5512, 0.6124], ["O", 0.4599, 0.1166, 0.7211], ["O", 0.3551, 0.7186, 0.6106], ["Si", 0.1083, 0.0061, 0.4639], ["H", 0.5977, 0.8685, 0.2203], ["H", 0.7064, 0.4447, 0.257], ["H", 0.8047, 0.1363, 0.2503], ["H", 0.4455, 0.604, 0.2079], ["H", 0.5543, 0.5468, 0.9258], ["H", 0.7132, 0.8922, 0.8501], ["H", 0.844, 0.7551, 0.8848], ["H", 0.0369, 0.6345, 0.9007]]}, "definitions": "The barrier for holes is the channel's valence edge less the insulator's, and that for electrons is the insulator's conduction edge less the channel's. By our own rule, the glass's valence edge passes over one filled level for every 20 anions, which in oxides usually puts it 0.2 to 0.7 eV under the highest, and with nitrogen can put it further. Its conduction edge passes over up to as many empty levels that are spread over fewer than ten atoms.", "notes_on_the_results": {"caveats": ["The barriers rest on the dipoles of the film's faces, which the potential and the assumed amount of hydrogen set, and the standard errors leave that out. The potential feels no long-range field, and nothing keeps a film unpolarised. So a stack's barriers are for the film's middle, between faces whose own can differ by up to 1 eV in the stacks that count. An insulator that is grown on a sheet may meet it quite differently, and its screening of the sheet's gap isn't included."]}, "run_times": ["r²SCAN and HSE06 on the channel in our DFT code, 2 runs (3 to 12 atoms): 22 to 28 s each on 16 vCPUs (AMD EPYC, Intel Xeon).", "melt, quench and vibrations of the glass with PET-MAD, 6 runs (117 atoms): 2,438 to 2,602 s each on 4 vCPUs (AMD EPYC).", "r²SCAN relaxation of the glass in our DFT code, 6 runs (117 atoms): 114 to 294 s each on 16 vCPUs (AMD EPYC, Intel Xeon).", "levels of the glass in our DFT code, once with HSE06 and twice with dielectric-dependent PBE0, 6 runs (117 atoms): 205 to 374 s each on 16 vCPUs (AMD EPYC, Intel Xeon).", "melt and quench of the film with PET-MAD, 16 runs (138 atoms): 1,742 to 2,291 s each on 4 vCPUs (AMD EPYC).", "relaxation of the sheet on the film with PET-MAD and D3, 16 runs (174 atoms): 296 to 808 s each on 4 vCPUs (AMD EPYC, Intel Xeon).", "r²SCAN+rVV10 relaxation of the stack in our DFT code, 16 runs (174 atoms): 62 to 359 s each on 16 vCPUs (AMD EPYC, Intel Xeon)."]}